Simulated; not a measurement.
{"formula": "CoPt3", "space_group": "Pm-3m", "property": "relaxed structure and ground state", "method": {"name": "LDA", "program": "dft", "in_general": "The crystal is relaxed with density functional theory in a plane-wave PAW code, using LDA, the local density approximation, with spin. DFT starts from a learned potential's guess (PET-MAD or PET-OMat) where that lies near the starting structure, and from the starting structure too where the guess goes far. A few collinear magnetic orders are tried wherever a moment survives, and the relaxation keeps the starting symmetry unless such an order lowers it. All this is at 0 K, for perfectly ordered crystals, without zero-point energy, spin–orbit coupling, a Hubbard U or long-range dispersion forces.", "caveats": ["Its PAW files were made for PBE, and in tests two programs' LDA formation energies typically differed by 0.01 eV per atom, and by 0.02 in oxides."]}, "values": {"volume_Å3_per_atom": 13.73, "density_g_per_cm3": 19.48, "formation_energy_eV_per_atom": -0.036, "band_gap_eV": 0.0, "magnetic_order": "ferromagnetic", "net_spin_moment_μB_per_formula_unit": 2.58, "largest_atomic_spin_moment_μB": 1.8}, "structure": {"cell": {"a": 3.801}, "sites": [["Co", "1a", 0, 0, 0], ["Pt", "3c", 0, 0.5, 0.5]], "relaxed_in": "LDA", "starting_structure": "a measured one from the Crystallography Open Database", "before_relaxation": {"space_group": "Pm-3m", "cell": {"a": 3.831}, "sites": [["Co", "1a", 0, 0, 0], ["Pt", "3c", 0, 0.5, 0.5]]}}, "measured": ["Measured at an unlisted temperature: a = 3.831 Å (Geisler and Martin, Journal of Applied Physics 23, 375, 1952; COD 1524398). The relaxed volume is 2.3% smaller."], "notes_on_the_results": {"notes": ["Relaxed CoPt₃: space group Pm-3m, 4 atoms in the primitive cell, 13.73 Å³ per atom, 19.48 g/cm³", "Neighbours: Co has 12 Pt at 2.69 Å [cuboctahedron]. Pt has 4 Co at 2.69 Å and 8 Pt at 2.69 Å [cuboctahedron]. The shortest Co–Co distance is 3.80 Å.", "Formation energy: −0.036 eV per atom, from ferromagnetic hcp Co (space group P6_3/mmc) and fcc Pt (space group Fm-3m).", "Magnetism: ferromagnetic, with a net moment of 2.58 μB per formula unit (μ₀M = 0.547 T). The moments within atomic spheres, whose radii are about 0.4 of each atom's shortest bond and so grow with it, are Co 1.80, Pt 0.27 μB.", "This is the lowest state found from six collinear starts. On the structure relaxed from parallel spins, rougher runs with fewer k-points give the states these energies in meV per Co, by the share of Co–Co pairs that are opposed: parallel, 0; 1/3 at 3.80 Å, +36; all at 3.80 Å, +43; 1/6 at 3.80 Å, +49. With each relaxed and with the full k-points, the best other state lies 35 meV per Co higher. The list leaves out further states, from +69 up.", "Band gap (LDA): none, so it is a metal. The density of states at the Fermi level, averaged over about 0.1 eV, is 1.34 per eV per atom. Its spin polarisation is 36%, in favour of the minority spin."]}, "run_times": {"this_calculation": ["LDA single point, 11 runs: from 4 s (4 atoms, 9×9×9 k-mesh, light settings) to 26 s (16 atoms, 256 k-points, spin-polarised, light settings) on 4 vCPUs (Intel Xeon), summing to 96 s.", "LDA relaxation, 3 runs (spin-polarised): from 10 s (4 atoms, 686 k-points, 5 steps) to 18 s (8 atoms, 384 k-points, 4 steps) on 4 vCPUs (Intel Xeon), summing to 41 s.", "LDA single point with band energies (4 atoms, 4,000 k-points, bands at 140 k-points, spin-polarised): 11 s on 4 vCPUs (Intel Xeon).", "Together these used 9.9 vCPU-minutes."]}}